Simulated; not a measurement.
{"formula": "Cs2C2", "space_group": "P-62m", "property": "effective masses", "method": {"name": "r²SCAN without spin–orbit coupling or phonons, as the bare bands' conductivity masses, averaged over each edge's carriers at 300 K", "program": "The DFT code and BoltzTraP2 26.3.1", "known_error": "In our tests against HSE06 with spin–orbit coupling, r²SCAN's mean masses were 8% off for the electrons of 12 semiconductors and 13% off for the holes of nine, which were mostly too light."}, "notes": ["A carrier's mass is the harmonic mean over directions.", "The distance to the next band is the least at one k-point, among the states within 0.1 eV of the edge.", "The remaining notes are on the crystal's structure and ground state.", "The gap in r²SCAN is typically 20 to 30% too narrow, by our tests."], "caution": "The crystal's structure or ground state is in some doubt; see the notes after the results.", "values": {"electron_mass_mₑ": 0.74, "electron_masses_by_direction_mₑ": {"in the ab plane": 0.66, "along c": 0.99}, "electron_density_of_states_mass_mₑ": 0.77, "effective_density_of_conduction_states_at_300_K_per_cm3": 1.7e+19, "conduction_bottom_at": "Γ", "distance_to_the_next_conduction_band_eV": 0.0, "hole_mass_mₑ": 2.5, "hole_masses_by_direction_mₑ": {"in the ab plane": 5.8, "along c": 1.1}, "hole_density_of_states_mass_mₑ": 3.0, "effective_density_of_valence_states_at_300_K_per_cm3": 1.3e+20, "valence_top_at": "A", "distance_to_the_next_valence_band_eV": 0.11}, "structure": {"cell": {"a": 8.611, "c": 5.965}, "sites": [["Cs", "3f", 0.2667, 0, 0], ["Cs", "3g", 0.5987, 0, 0.5], ["C", "2e", 0, 0, 0.3944], ["C", "4h", "1/3", "2/3", 0.1057]], "relaxed_in": "r²SCAN", "starting_structure": "a calculated one from the Open Quantum Materials Database"}, "ground_state": {"method": "r²SCAN", "program": "dft", "energy_above_hull_meV_per_atom": 237, "magnetic_order": "none"}, "notes_on_the_results": {"notes": ["The remaining notes are on the crystal's structure and ground state.", "Another structure of this formula, one from the Materials Project in space group Pnma, lies 9 meV per atom below the crystal."]}, "run_times": {"this_property": ["r²SCAN single point with band energies (12 atoms, 36 k-points, bands at 20 k-points): 14 s on 4 vCPUs (AMD EPYC).", "r²SCAN single point with band energies, 4 runs (12 atoms, 36 k-points): from 11 s (bands at 116 k-points) to 27 s (bands at 320 k-points) on 16 vCPUs (AMD EPYC), summing to 71 s.", "BoltzTraP2, band interpolation and Boltzmann transport (12 atoms, 6 bands, 215 irreducible k-points): 5 s on 4 vCPUs (AMD EPYC).", "Together these used 20 vCPU-minutes."]}}